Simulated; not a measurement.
{"formula": "TlGaUCl6", "space_group": "P-31c", "property": "band gap", "method": {"name": "HSE06, without phonons or spin–orbit coupling", "program": "dft", "known_error": "We have no test on such magnets, and in our tests on four magnetic dioxides of actinides HSE06 missed the measured gap by 0.3 eV on average."}, "notes": ["The least direct gap is taken within one spin.", "Spin–orbit coupling, which is left out, may narrow this gap.", "In our tests on 202 insulators with thallium, it took 0.15 eV off the gap in the median, and up to 1.0.", "The remaining notes are on the crystal's structure and ground state.", "The ground state's moments on uranium are the spins alone, without the orbital moments that spin–orbit coupling brings. The real moments on uranium, and their order, may be quite different, or they may vanish.", "r²SCAN+U can choose the wrong magnetic order, or give one to a crystal that really has none."], "caution": "Some of these results are doubtful; see the notes after them.", "structure": {"cell": {"a": 7.46, "c": 12.837}, "sites": [["Tl", "2b", 0, 0, 0], ["Ga", "2c", "1/3", "2/3", 0.25], ["U", "2d", "2/3", "1/3", 0.25], ["Cl", "12i", 0.0356, 0.384, 0.6324]], "relaxed_in": "r²SCAN+U (U = 1 eV on uranium)", "starting_structure": "a calculated one from the Alexandria database"}, "values": {"band_gap_eV": 2.7, "gap_type": "indirect", "valence_top_at": "Γ", "conduction_bottom_at": "M", "least_direct_gap_eV": 2.76, "least_direct_gap_at": "Γ", "band_gap_with_spin_orbit_eV": null, "sizes_of_the_largest_moments_within_atomic_spheres_μB": {"U": 1.88}}, "ground_state": {"method": "r²SCAN+U", "program": "dft", "energy_above_hull_meV_per_atom": 122, "band_gap_eV": 1.49, "band_gap_with_spin_orbit_eV": 1.26, "magnetic_order": "ferromagnetic", "kind_of_order_is_decided_in_this_method": false}, "notes_on_the_results": {"notes": ["Both edges belong to the majority spin.", "HSE06's state is the lower of two that were found with the d or f orbitals filled differently, by 91 meV per atom.", "HSE06 with spin–orbit coupling isn't set up here for magnets. The change that the coupling makes in r²SCAN+U would leave a gap of 2.46 eV, but what it does to this partly filled shell there needn't hold in HSE06.", "The remaining notes are on the crystal's structure and ground state.", "The magnetic order is undecided, since the lowest states are too close to rank with confidence. The spins lie 7.5 Å or more apart and hardly couple, so they would be paramagnetic at all but the lowest temperatures.", "The gap depends on the order: in r²SCAN+U and on the same k-points, another state, with opposed spins and no net moment, has a gap that is 0.13 eV wider."]}, "run_times": {"this_property": ["HSE06 single point with band energies (18 atoms, 18 k-points, bands at 2 k-points, spin-polarised): 9.0 min on 16 vCPUs (Intel Xeon).", "HSE06 single point with band energies (18 atoms, 18 k-points, bands at 2 k-points, spin-polarised): 3.1 min on 32 vCPUs (Intel Xeon).", "PBEsol+U single point, 2 runs (18 atoms, 2×2×2 k-mesh, spin-polarised): 24 to 27 s each on 4 vCPUs (Intel Xeon).", "PBEsol+U search for the lowest filling of the orbitals (18 atoms, 2×2×2 k-mesh, spin-polarised, light settings): 1.8 min on 4 vCPUs (Intel Xeon).", "Together these used 4.3 vCPU-hours."]}}